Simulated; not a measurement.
{"formula": "Ca3Co4Sn4", "space_group": "I-43m", "property": "relaxed structure and formation energy", "method": {"name": "r²SCAN", "program": "dft", "known_error": "On magnetic metals in our tests, it missed measured formation enthalpies by 0.08 eV per atom and volumes by 2% on average. Its competing phases and elements may have used any of our builds. Put on one zero, their energies agreed within 0.13 meV per atom in nine of ten, but about one magnetic run in fifty ended in another state."}, "notes": ["A learned potential took the relaxation's first steps, and DFT finished it. No distortion of lower symmetry was looked for, except any that an order of spins or orbitals brings, so the crystal may be unstable against one.", "The values with spin–orbit coupling rest on a further run, with no atom moved and the spins started along c. All the others leave it out.", "The hull is built from a list of measured and predicted phases of these elements, in the same method. Most of those were relaxed by a learned potential and then loosely by DFT, which in a few left the potential's cell as it was.", "In our tests the cohesive energies of 22 transition metals missed by 0.4 eV per atom on average, and a compound carries its elements' errors in proportion.", "The states at the Fermi level are averaged over about 0.1 eV.", "The formation energy is relative to fcc Ca, ferromagnetic fcc Co (lower in r²SCAN than its usual form) and grey Sn.", "Our list of phases has no other structure of this formula, so none was compared.", "r²SCAN puts the magnetic metals Cr, Fe and Co too low in energy beside many of their compounds, so one that has been made can seem unstable, most of all where that element is among its competing phases. In our tests, the formation energies of CoSb, Co₂P, Zr₂Co, HfCo₂, FeGe, FeSi and Cr₃Si lay about 0.1 to 0.2 eV per atom above measured ones, but those of Pt's alloys with Cr or Fe (CrPt₃, FePt, FePt₃ and Fe₃Pt) lay about as far below. r²SCAN puts grey tin, the reference for Sn, about 0.1 eV per atom too far below white tin, the metal (against the real difference in Mehl et al., arXiv:2010.07168). So a metal's formation energy can be about 0.1 eV too high for each Sn atom, as our fit to measured intermetallics also finds, with a wide scatter. That changes its energy above the hull only where elemental Sn is a competing phase.", "r²SCAN can give a metal moments that are too large, or that the real one lacks, and can choose the wrong order."], "values": {"formation_energy_eV_per_atom": -0.262, "energy_above_hull_meV_per_atom": 160, "cohesive_energy_eV_per_atom": 3.73, "band_gap_eV": 0.0, "states_at_fermi_level_per_eV_per_atom": 0.78, "unenhanced_sommerfeld_coefficient_mJ_per_K2_per_mol_of_atoms": 1.85, "density_g_per_cm3": 6.0, "volume_Å3_per_atom": 20.89, "magnetic_order": "antiferromagnetic", "kind_of_order_is_decided_in_this_method": true, "net_moment_μB_per_formula_unit": 0.0, "formation_energy_with_spin_orbit_eV_per_atom": -0.263, "band_gap_with_spin_orbit_eV": 0.0, "states_at_fermi_level_with_spin_orbit_per_eV_per_atom": 0.8, "dimensions_of_bonding": 3, "is_polar": false, "nearest_neighbours_Å": {"Co–Sn": 2.47, "Ca–Sn": 3.18}, "neighbours": {"Ca": "8 Sn (4 at 3.18 and 4 at 3.63 Å), 4 Co at 3.22 Å and 4 Ca at 3.86 Å", "Co": "4 Sn (1 at 2.47 and 3 at 2.59 Å), 3 Co at 2.55 Å and 3 Ca at 3.22 Å", "Sn": "4 Co (1 at 2.47 and 3 at 2.59 Å) and 6 Ca (3 at 3.18 and 3 at 3.63 Å)"}, "lowest_mixture_of_other_formulas": [{"formula": "CaSn", "space_group": "Cmcm", "share_of_atoms": 0.364, "formation_energy_eV_per_atom": -0.75, "structure_is_from": "the Materials Project"}, {"formula": "Co", "share_of_atoms": 0.364}, {"formula": "CaSn2", "space_group": "R-3m", "share_of_atoms": 0.273, "formation_energy_eV_per_atom": -0.548, "structure_is_by_analogy": true}], "energy_above_that_mixture_meV_per_atom": 160}, "structure": {"cell": {"a": 7.717}, "sites": [["Ca", "6b", 0, 0.5, 0.5], ["Co", "8c", 0.1166, 0.1166, 0.1166], ["Sn", "8c", 0.3014, 0.3014, 0.3014]], "relaxed_in": "r²SCAN", "before_relaxation": {"source": "a calculated one from the Alexandria database", "space_group": "I-43m", "cell": {"a": 7.726}, "sites": [["Ca", "6b", 0, 0.5, 0.5], ["Co", "8c", 0.116, 0.116, 0.116], ["Sn", "8c", 0.3012, 0.3012, 0.3012]]}}, "run_times": {"relaxation_and_ground_state": ["The learned potential PET-OMat, first guess at the structure, which DFT may not use (11 atoms): 11 s on 4 vCPUs (Intel Xeon).", "r²SCAN single point, 7 runs (11 atoms): from 9 s (6×6×6 k-mesh, light settings) to 39 s (8×8×8 k-mesh, spin-polarised) on 4 vCPUs (Intel Xeon), summing to 2.7 min.", "r²SCAN single point, 7 runs (spin-polarised): from 10 s to 67 s (both of those: 22 atoms, 108 k-points, light settings) on 16 vCPUs, summing to 3.3 min.", "r²SCAN relaxation, 4 runs (spin-polarised): from 14 s (11 atoms, 6×6×6 k-mesh, 4 steps) to 24 s (11 atoms, 6×6×6 k-mesh, 6 steps) on 16 vCPUs, summing to 77 s.", "r²SCAN single point with band energies (22 atoms, 256 k-points, bands at 36 k-points, spin-polarised): 55 s on 16 vCPUs (AMD EPYC).", "r²SCAN single point with density of states (22 atoms, 54 k-points, 432-point k-mesh for the density of states, spin-polarised): 26 s on 16 vCPUs (Intel Xeon).", "r²SCAN+SOC single point with density of states (22 atoms, 54 k-points, 432-point k-mesh for the density of states): 1.8 min on 16 vCPUs (AMD EPYC).", "Together these used 2.2 vCPU-hours."]}}